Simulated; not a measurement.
{"formula": "Zr2Cd", "space_group": "I4/mmm", "property": "plasma frequency and Fermi velocity", "method": {"name": "r²SCAN", "program": "The DFT code and BoltzTraP2 26.3.1", "known_error": "In our tests on 28 metals, its plasma frequencies missed the measured ones by 13% in the median and were mostly too high, most of all in the magnets Fe and FeSn, at 1.7 and 2.6 times the measured."}, "notes": ["BoltzTraP2 interpolated the bands from 684 irreducible k-points. The sums over the Fermi surface are at 300 K, without spin–orbit coupling. The plasma frequency is Drude's, unscreened. All electrons are taken to have one mean free path λ, which isn't calculated. Correlations that make electrons heavier are left out."], "structure": {"cell": {"a": 3.091, "c": 13.974}, "sites": [["Zr", "4e", 0, 0, 0.3313], ["Cd", "2a", 0, 0, 0]], "relaxed_in": "r²SCAN", "starting_structure": "a calculated one from the Materials Project"}, "values": {"plasma_frequency_eV": 4.15, "rms_fermi_velocity_1e5_m_per_s": 4.11, "resistivity_times_mean_free_path_1e-16_ohm_m2": 13.2, "lowest_plasma_frequency_eV": 3.93, "highest_plasma_frequency_eV": 4.26, "resistivity_times_mean_free_path_along_best_axis_1e-16_ohm_m2": 11.6, "resistivity_times_mean_free_path_along_worst_axis_1e-16_ohm_m2": 17.9}, "ground_state": {"method": "r²SCAN", "program": "dft", "energy_above_hull_meV_per_atom": 0, "magnetic_order": "none"}, "notes_on_the_results": {"notes": ["The plasma frequency is 4.26 eV in the ab plane and 3.93 along c, with a root mean square of 4.15. On their own k-mesh, these sums have 0.87 states per eV and atom at the Fermi level.", "The resistivity times λ is 11.6 × 10⁻¹⁶ Ω m² in the ab plane and 17.9 along c, with a harmonic mean of 13.2."]}, "run_times": {"this_property": ["r²SCAN single point with band energies, 5 runs (3 atoms, 675 k-points): from 7 s (bands at 108 k-points) to 9 s (bands at 684 k-points) on 4 vCPUs (AMD EPYC), summing to 40 s.", "BoltzTraP2, band interpolation and Boltzmann transport, 3 runs (3 atoms, 4 bands): from 7 s (108 irreducible k-points) to 8 s (684 irreducible k-points) on 4 vCPUs (AMD EPYC), summing to 23 s.", "Together these used 4.2 vCPU-minutes."]}}